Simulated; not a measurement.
{"formula": "K2BaPuF8", "space_group": "I-4m2", "property": "relaxed structure and formation energy", "method": {"name": "r²SCAN+U (U = 1 eV on Pu)", "program": "dft", "known_error": "On 18 oxides and halides of Np and Pu in our tests, each left out of the fit of its elements' energies, it missed measured formation enthalpies by 0.04 eV per atom on average, but, partly against estimated enthalpies, it put some halides 0.05 to 0.27 too low."}, "notes": ["A learned potential took the relaxation's first steps, and DFT finished it. No distortion of lower symmetry was looked for, except any that an order of spins or orbitals brings, so the crystal may be unstable against one.", "The values with spin–orbit coupling rest on a further run, with no atom moved and the spins started along c. All the others leave it out.", "The hull is built from a list of measured and predicted phases of these elements, in the same method. Most of those were relaxed by a learned potential and then loosely by DFT, which in a few left the potential's cell as it was.", "The energies of the metals with a U, and of O₂, F₂ and Cl₂, each have a shift that is fitted to measured formation enthalpies.", "The density takes Pu's mass number as 244.", "A label such as K1 counts that element's sites, in the structure's order.", "The formation energy is relative to bcc K, bcc Ba, Pu's fitted energy and F₂'s fitted energy.", "Our list of phases has no other structure of this formula, so none was compared.", "The moments on plutonium are the spins alone, without the orbital moment, which opposes the spin and is usually as large or larger. The real moments on plutonium, and their order, may be quite different, or they may vanish.", "Plutonium has no stable isotope, so this crystal is radioactive.", "The formation energy isn't corrected for spin–orbit coupling.", "In our tests on NpO₂ and PuO₂, the gap in r²SCAN+U was 0.9 to 1.4 eV too narrow (against the measured gaps in McCleskey et al., J. Appl. Phys. 113, 013515, 2013).", "With spin–orbit coupling a gap in r²SCAN+U is usually too narrow, so it needn't be nearer the real one than the gap without.", "r²SCAN+U can choose the wrong magnetic order, or give one to a crystal that really has none."], "caution": "Some of these results are doubtful; see the notes after them.", "structure": {"cell": {"a": 5.984, "c": 11.716}, "sites": [["K", "2a", 0, 0, 0], ["K", "2c", 0, 0.5, 0.25], ["Ba", "2b", 0, 0, 0.5], ["Pu", "2d", 0, 0.5, 0.75], ["F", "16j", 0.2175, 0.2784, 0.6371]], "relaxed_in": "r²SCAN+U (U = 1 eV on Pu)", "before_relaxation": {"source": "a calculated one from the Alexandria database", "space_group": "I-4m2", "cell": {"a": 6.063, "c": 11.854}, "sites": [["K", "2a", 0, 0, 0], ["K", "2c", 0, 0.5, 0.25], ["Ba", "2b", 0, 0, 0.5], ["Pu", "2d", 0, 0.5, 0.75], ["F", "16j", 0.2153, 0.2799, 0.6371]]}}, "values": {"formation_energy_eV_per_atom": -3.749, "energy_above_hull_meV_per_atom": 1, "band_gap_eV": 2.53, "gap_is_direct": false, "least_direct_gap_eV": 2.55, "density_g_per_cm3": 4.84, "volume_Å3_per_atom": 17.48, "magnetic_order": "ferromagnetic", "kind_of_order_is_decided_in_this_method": false, "net_moment_μB_per_formula_unit": 4.0, "band_gap_with_spin_orbit_eV": 2.42, "dimensions_of_bonding": 3, "is_polar": false, "nearest_neighbours_Å": {"Pu–F": 2.28, "Ba–F": 2.65, "K–F": 2.68}, "neighbours": {"K1": "8 F at 2.68 Å [distorted KF₈ cube]", "K2": "8 F at 2.72 Å [distorted KF₈ cube]", "Ba": "8 F at 2.65 Å [distorted BaF₈ cube]", "Pu": "8 F at 2.28 Å [PuF₈ cube]", "F": "1 Pu at 2.28 Å, 1 Ba at 2.65 Å and 2 K at 2.68 and 2.72 Å"}, "lowest_mixture_of_other_formulas": [{"formula": "K2PuF6", "space_group": "Immm", "share_of_atoms": 0.75, "formation_energy_eV_per_atom": -3.601, "structure_is_by_analogy": true}, {"formula": "BaF2", "space_group": "Fm-3m", "share_of_atoms": 0.25, "formation_energy_eV_per_atom": -4.197, "structure_is_from": "the Materials Project"}], "energy_above_that_mixture_meV_per_atom": 1}, "notes_on_the_results": {"notes": ["The lowest orders that were compared lie within 1 meV per magnetic atom of each other, so in this method the crystal would order only below about 10 K, if at all, unless other pairs of spins couple more strongly.", "Through its 8 F, Ba shares edges with 4 Pu. Through its 8 F, Pu shares edges with 4 Ba. That count leaves out K.", "The magnetic order is undecided, since the lowest states are too close to rank with confidence.", "An order of the f orbitals shifts atoms by up to 0.03 Å, which is averaged out in the structure that is given. Before that averaging, Pu has 8 F (6 at 2.27 and 2 at 2.31 Å).", "Occupations of the f shells' natural orbitals, out of 1 for each spin, with U = 1 eV on Pu: Pu, majority 0.99 × 4, 0.15, 0.07 × 2 and minority 0.12, 0.06 × 2, 0.05, 0.04 × 3. These 5f orbitals are found without spin–orbit coupling, which would mix them, so the real states are combinations of them.", "The electrons with a U may settle in several states, and this is the lowest that a search found in this cell. The orbitals with a U have less symmetry than the starting structure, and the atoms were free to follow.", "The band gap is indirect, from Γ to the zone-boundary point k = (0.5, 0, 0.5). Both edges of the gap belong to the majority spin. The least direct gap within one spin lies at Γ. Here k is in the reciprocal axes of the conventional cell."]}, "run_times": {"relaxation_and_ground_state": ["The learned potential PET-OMat, first guess at the structure, which DFT may not use (12 atoms): 8 s on 4 vCPUs (AMD EPYC).", "r²SCAN+U single point, 11 runs (spin-polarised): from 45 s (12 atoms, 48 k-points, light settings) to 6.7 min (12 atoms, 48 k-points) on 4 vCPUs (Intel Xeon), summing to 16 min.", "r²SCAN+U single point, 2 runs (24 atoms, 32 k-points, spin-polarised, light settings): 30 to 53 s each on 16 vCPUs (Intel Xeon).", "r²SCAN+U search for the lowest filling of the orbitals, 3 runs (12 atoms, spin-polarised, light settings): from 31 s (18 k-points) to 2.8 min (12 k-points) on 4 vCPUs (Intel Xeon), summing to 4.8 min.", "r²SCAN+U relaxation, 5 runs (spin-polarised): from 1.9 min (12 atoms, 75 k-points, 8 steps) to 4.3 min (24 atoms, 100 k-points, 2 steps) on 16 vCPUs (Intel Xeon), summing to 14 min.", "r²SCAN+U single point with band energies, 2 runs (12 atoms, 200 k-points, spin-polarised): 59 s (bands at 42 k-points) and 71 s (bands at 107 k-points) on 16 vCPUs (Intel Xeon).", "r²SCAN+U single point with band energies (12 atoms, 32 k-points, bands at 13 k-points, spin-polarised): 61 s on 4 vCPUs (Intel Xeon).", "r²SCAN+U+SOC single point with band energies, 2 runs (12 atoms, 32 k-points): 98 s (bands at 13 k-points) and 9.9 min (with a search for the band edges over many further k-points) on 16 vCPUs (Intel Xeon).", "Together these used 9.1 vCPU-hours."]}}